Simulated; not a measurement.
{"formula": "C26H18Cl6N2O2", "space_group": "P-1", "property": "band gap", "method": {"name": "HSE06, without phonons or spin–orbit coupling, but for the values that name the coupling", "program": "dft", "known_error": ""}, "notes": ["HSE06's band edges were sought on its k-mesh, at points where the ground state's bands lie at or near their edges, and where its own levels pointed to a narrower gap. So a place that symmetry doesn't fix is usually taken from those bands, and is only rough.", "Coordinates of k are in the reciprocal axes of the conventional cell."], "values": {"band_gap_eV": 2.74, "gap_type": "indirect, but nearly direct", "valence_top_at": "zone-boundary point k = (0, 0, 0.5)", "conduction_bottom_at": "near k = (0.23, −0.13, 0.18)", "least_direct_gap_eV": 2.77, "least_direct_gap_at": "zone-boundary point k = (0, 0, 0.5)", "band_gap_with_spin_orbit_eV": 2.74}, "structure": {"cell": {"a": 5.529, "b": 10.137, "c": 11.918, "alpha": 71.2, "beta": 91.25, "gamma": 82.15}, "sites": [["C", "2i", 0.0135, 0.1579, 0.379], ["C", "2i", 0.0263, 0.5685, 0.6138], ["C", "2i", 0.0501, 0.3741, 0.9756], ["C", "2i", 0.1361, 0.6086, 0.9527], ["C", "2i", 0.1617, 0.382, 0.326], ["C", "2i", 0.1727, 0.7925, 0.5617], ["C", "2i", 0.1813, 0.2436, 0.324], ["C", "2i", 0.1895, 0.4821, 0.9277], ["C", "2i", 0.1904, 0.6559, 0.5572], ["C", "2i", 0.3175, 0.0659, 0.8131], ["C", "2i", 0.3266, 0.4748, 0.264], ["C", "2i", 0.3614, 0.6091, 0.2536], ["C", "2i", 0.3825, 0.4633, 0.8524], ["H", "2i", 0.0274, 0.0519, 0.375], ["H", "2i", 0.0465, 0.4608, 0.6134], ["H", "2i", 0.0867, 0.277, 0.955], ["H", "2i", 0.2411, 0.6931, 0.9154], ["H", "2i", 0.2655, 0.6803, 0.2939], ["H", "2i", 0.3042, 0.8598, 0.52], ["H", "2i", 0.3256, 0.2047, 0.2777], ["H", "2i", 0.3362, 0.6163, 0.5116], ["H", "2i", 0.3637, 0.1506, 0.8436], ["O", "2i", 0.491, 0.4286, 0.1956], ["N", "2i", 0.4553, 0.3531, 0.8202], ["Cl", "2i", 0.0068, 0.0483, 0.8353], ["Cl", "2i", 0.3694, 0.1147, 0.6594], ["Cl", "2i", 0.5063, 0.9061, 0.8951]], "relaxed_in": "r²SCAN+rVV10", "starting_structure": "a measured one from the Crystallography Open Database"}, "ground_state": {"method": "r²SCAN+rVV10", "program": "dft", "energy_above_hull_meV_per_atom": 297, "band_gap_eV": 2.16, "magnetic_order": "none"}, "notes_on_the_results": {"notes": ["Spin–orbit coupling doesn't change the gap in r²SCAN on this structure, and so is taken not to change HSE06's.", "The remaining notes are on the crystal's structure and ground state.", "Its volume ends 6% smaller than in the measured structure from which it began. The calculation leaves out thermal and zero-point expansion."]}, "run_times": {"this_property": ["HSE06 single point with band energies (54 atoms, 20 k-points, bands at 7 k-points): 86 s on 32 vCPUs (Intel Xeon).", "r²SCAN single point, 2 runs (54 atoms): 15 s (20 k-points) and 41 s (72 k-points) on 16 vCPUs (Intel Xeon).", "r²SCAN single point with band energies, 2 runs (54 atoms, 20 k-points): 31 s (bands at 46 k-points) and 70 s (bands at 87 k-points) on 16 vCPUs (Intel Xeon).", "r²SCAN+SOC single point with band energies (54 atoms, 20 k-points, with a search for the band edges over many further k-points): 80 s on 16 vCPUs (Intel Xeon).", "Together these used 1.8 vCPU-hours.", "Of these, the runs added for a study of the band edges with spin–orbit coupling (methods run: r²SCAN, r²SCAN+SOC) used 63 vCPU-minutes.", "A calculation may also rest on runs that weren't added for it."]}}